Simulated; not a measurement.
{"step": "Ru(tmm)(CO)3* → Ru(tmm)(CO)2* + CO*", "abbreviations": {"tmm": "trimethylenemethane, C4H6"}, "face": "Ru(10-11)", "about": "Part of a network of reactions for the thermal atomic layer deposition of Ru on itself. The slab was cut from the crystal at rev-vdW-DF2's lattice (a = 2.711, c = 4.276 Å), and is 6.5 Å thick, with its lowest 50% of atoms held. In rev-vdW-DF2 its surface energy is 10% above that of the lowest face that was tried, (0001). In rev-vdW-DF2's tests of this slab with Cl, CO and an adatom, a finer k-mesh than the energies' moved an energy of adsorption by up to 0.02 eV (1.0%), a wider cell (where the site was the same) by 0.008 eV (0.4%), and more held layers by 0.09 eV (4.8%), where the percentages are of those energies' mean size.", "method": "Plane-wave PAW DFT in our DFT code. rev-vdW-DF2 made the structures and vibrations, from starts that learned potentials proposed, and r²SCAN+rVV10, optB88-vdW and RPBE are single points on those structures. optB88-vdW is close kin to rev-vdW-DF2, so their agreement shows little, and RPBE has no dispersion, so it binds large fragments too weakly. A star marks what is adsorbed. Each fragment is alone in its cell on a clean face, where a film that grows is crowded and rough. Energies are electronic, with no zero-point energy unless they say so. The slab is Ru96, with its lowest 48 atoms held, in a cell of 1.59 nm² by 25 Å, with a dipole correction. Its k-mesh is 2×2 shifted for structures and 2×2 shifted for energies, which are extrapolated from a Gaussian smearing of 0.2 eV. Each energy had a search for lower electronic states. rev-vdW-DF2's also tested for a magnet, and the other methods have spin only where it found one. Wavenumbers are with the slab held still, so by the reduced mass the stretch of a bond to one of its atoms is too low, by up to about half where that atom is much the lighter. Reactants and products are each at their lowest found, and apart, from runs that aren't among those timed here. For a metal complex that any cycle doses, a whole silane, H2, O2, O3 and N2O, that is only among the forms in which it lands from the gas. Free molecules and solids were relaxed in rev-vdW-DF2 too, in cells and meshes of their own, and each method has one cutoff for them and the slab. Atoms count as bonded within 1.22 times the sum of their covalent radii plus 0.1 Å, and hollows of different stacking aren't told apart.", "search": "The learned potential PET-MAD began 18 scans and 40 guesses with the bonds half made, and refined the lowest, which it also tried at 24 other places. Another learned potential climbed from 32 copies of the lowest tops. DFT tried 4 of the lowest paths, and a lower one may exist. Moves between sites and conformers are taken to be faster than the step. One calculator jumped between all these structures, which is the likely cause of any warning on its trajectory's energy.", "known_errors": ["Against 15 barriers of small molecules on Ru, Rh, Ir and NiAl, derived from measurements (three are those of functionals that match molecular beams, one of them RPBE), the mean absolute error was 0.41 eV (46% of the mean size) in rev-vdW-DF2, 0.50 (55%) in r²SCAN+rVV10, 0.35 (39%) in optB88-vdW and 0.16 (18%) in RPBE. On average rev-vdW-DF2 put the 7 from the gas 0.56 eV (77%) too low, the 5 splittings on the surface 0.29 eV (31%) too low and the 3 recombinations 0.28 eV (22%) too high. In rev-vdW-DF2, 29 differences between them of over 0.2 eV (0.87 on average) were 58% off, and 86% had the right sign. So rev-vdW-DF2 missed our pass mark (0.2 eV and 25%, with differences under 50% off and 85% right in sign). RPBE met it. Trends between faces are barely tested. No measured case had a halogen, a precursor or a large ligand, or was on Mo or a silicide.", "In all 26 whole reactions that were checked against tabulated enthalpies (of metal halides, carbonyls and RuO₄), all four methods put the way from the gaseous precursor to the film too far uphill, by a mean 1.6 to 1.9 eV a molecule (47% to 57% of the mean size). Their spread doesn't show this error, and how it's shared among the steps is unknown.", "A random 162 steps were searched again on PET-MAD alone, about three times as hard and from another seed. In rev-vdW-DF2 its top was over 0.1 eV lower (about 14% of a typical barrier) in 24, and that much higher in 11. Only 10 of the lower ones were converged saddles that lead to the products, and those were at most 0.5 eV lower.", "As a test of the program alone, VASP made r²SCAN+rVV10 single points on the same structures for 1099 steps of smaller fragments without spin. Its barriers differed from our DFT code's by a mean 0.004 eV (0.6% of their mean size), and by at most 0.03."], "outcome": "The top is a saddle that was converged on DFT's forces, with a negative curvature along its mode. DFT relaxations from its two sides gave the structures before and after it. Those could stop at 0.05 eV/Å, so either may be a shelf and no true minimum. The saddle's mode hardly changes the reacting Ru–C distance, so it's mainly another motion, such as a turn, a slide or an approach to the slab.", "top_above_the_reactants_eV": {"rev-vdW-DF2": 0.17, "r²SCAN+rVV10": 0.2, "optB88-vdW": 0.14, "RPBE": 0.08, "range": "0.12 eV, 81% of their mean size (0.06 eV without RPBE)"}, "top_above_the_free_molecule_eV": {"rev-vdW-DF2": -4.13, "r²SCAN+rVV10": -4.77, "optB88-vdW": -3.87, "RPBE": -1.62, "range": "3.15 eV, 88% of their mean size (0.90 eV without RPBE)", "signs": "agree"}, "reaction_energy_eV": {"rev-vdW-DF2": -0.86, "r²SCAN+rVV10": -0.85, "optB88-vdW": -0.88, "RPBE": -0.72, "range": "0.16 eV, 19% of their mean size (0.03 eV without RPBE)", "signs": "agree"}, "rates": {"about": "By transition-state theory, at kT/h over the highest in free energy of the top and the two sides, with no tunnelling, diffusion or count of equivalent paths. Where two fragments meet, a constant is per site, and is to be multiplied by both coverages. The adsorbate's atoms vibrate harmonically on a rigid slab, with imaginary modes and those under 50 cm⁻¹ raised to that, which understates the entropy of what is loosely bound.", "°C": [200, 300, 400], "forward": {"rev-vdW-DF2_zero_point_change_to_the_top_eV": 0.0, "rev-vdW-DF2_prefactor_over_the_top_at_300_°C_per_s": "5.2e+12", "log10_rate_constant_per_s": {"rev-vdW-DF2": [10.9, 11.2, 11.5], "r²SCAN+rVV10": [10.6, 11.0, 11.3], "optB88-vdW": [11.3, 11.6, 11.8], "RPBE": [11.9, 12.1, 12.2], "range": [1.3, 1.1, 0.9], "range_without_RPBE": [0.7, 0.6, 0.5]}}, "backward": {"rev-vdW-DF2_zero_point_change_to_the_top_eV": 0.06, "rev-vdW-DF2_prefactor_over_the_top_at_300_°C_per_s": "1.7e+12", "log10_rate_constant_per_s": {"rev-vdW-DF2": [0.7, 2.7, 4.1], "r²SCAN+rVV10": [0.5, 2.6, 4.0], "optB88-vdW": [0.9, 2.8, 4.2], "RPBE": [3.1, 4.7, 5.8], "range": [2.6, 2.1, 1.8], "range_without_RPBE": [0.4, 0.2, 0.2]}}, "from_the_gas": {"about": "Of an ideal gas that is trapped at every collision, and then either leaves or takes this step, on 15 sites a nm².", "collisions_per_site_and_s_at_10_Pa": [5200.0, 4700.0, 4400.0], "log10_chance_per_collision": {"rev-vdW-DF2": [0.0, 0.0, 0.0], "r²SCAN+rVV10": [0.0, 0.0, 0.0], "optB88-vdW": [0.0, 0.0, 0.0], "RPBE": [0.0, 0.0, 0.0], "range": [0.0, 0.0, 0.0], "range_without_RPBE": [0.0, 0.0, 0.0]}}}, "in_rev-vdW-DF2": {"apart": {"Ru(tmm)(CO)3*": "Ru to 4 Ru; C to 2 Ru (×3); O to 1 Ru; O to 2 Ru", "Ru(tmm)(CO)2*": "Ru to 4 Ru; C to 1 Ru (×3); C to 2 Ru; O to 2 Ru", "CO*": "C to 4 Ru"}, "along_the_path": {"before": {"eV_against_the_top_on_the_structures_mesh": -0.17, "parting_Ru1–C12_Å": 2.23, "bonded": "Ru to 4 Ru; C to 2 Ru (×3); O to 2 Ru; O to 1 Ru"}, "top": {"eV_against_the_top_on_the_structures_mesh": 0.0, "parting_Ru1–C12_Å": 2.16, "bonded": "Ru to 4 Ru; C to 3 Ru (×2); H to 1 Ru; C to 1 Ru; O to 1 Ru (×2)"}, "after": {"eV_against_the_top_on_the_structures_mesh": -0.48, "parting_Ru1–C12_Å": 3.89, "bonded": "Ru to 4 Ru; C to 3 Ru (×2); C to 2 Ru; O to 1 Ru"}}, "at_the_top": {"bonds_to_the_slab_Å": {"Ru1–Ru(s)": [2.73, 2.81, 2.83, 2.91], "C9–Ru(s)": [2.15, 2.41, 2.54], "H11–Ru(s)": [2.01], "C12–Ru(s)": [1.94], "O13–Ru(s)": [2.32], "C14–Ru(s)": [2.06, 2.24, 2.51], "O15–Ru(s)": [2.18]}, "own_bonds_Å": {"Ru1–C2": 2.26, "Ru1–C5": 2.27, "C2–C5": 1.43, "Ru1–C6": 2.23, "C5–C6": 1.44, "C5–C9": 1.49, "C9–H11": 1.15, "Ru1–C12": 2.16, "C12–O13": 1.23, "Ru1–C14": 2.04, "C14–O15": 1.25, "Ru1–C16": 1.91, "C16–O17": 1.15}, "bader_charge_e": -1.09, "bader_charges_e": {"Ru1": 0.61, "C2": -0.12, "C5": -0.06, "C6": -0.12, "C9": -0.28, "C12": 0.52, "O13": -1.11, "C14": 0.42, "O15": -1.07, "C16": 0.99, "O17": -1.1}, "work_function_eV": {"clean": 5.2, "with_it": 4.88}, "d_band_centre_of_the_bonded_atoms_when_clean_eV": -1.38, "largest_move_of_a_slab_atom_Å": 0.13, "wavenumbers_cm-1": "62i 54 67 90 93 104 138 156 178 189 240 286 289 314 322 342 372 380 393 408 427 448 450 488 550 573 583 657 760 788 807 911 943 958 995 1042 1140 1244 1297 1333 1407 1429 1447 1485 2012 2468 2708 3021 3024 3109 3114", "structure_Å": "Ru1 0.00 0.00 1.98; C2 -1.16 1.55 3.15; H3 -2.12 1.87 2.73; H4 -1.19 1.21 4.18; C5 0.04 2.16 2.66; C6 1.23 1.48 3.10; H7 1.28 1.14 4.14; H8 2.19 1.77 2.66; C9 0.08 3.32 1.73; H10 -0.76 4.03 1.95; H11 1.04 3.91 1.95; C12 -1.73 -1.22 1.52; O13 -2.43 -2.08 2.05; C14 1.77 -0.89 1.48; O15 2.61 -1.57 2.10; C16 -0.02 -1.11 3.53; O17 -0.02 -1.78 4.46; Ru(s) 0.12 -1.81 -0.17; Ru(s) 1.88 0.26 -0.23; Ru(s) -0.15 2.03 0.02; Ru(s) -1.89 -0.03 0.01; Ru(s) -1.02 4.48 -0.25; Ru(s) 1.61 4.07 0.02; Ru(s) -3.64 -2.21 0.07; Ru(s) 2.80 -2.26 0.05"}}, "notes": ["Whatever has over nine atoms other than H is in a wider cell than the rest. Each energy is taken against its own cell's clean slab."], "run_times": ["a search for a fragment's poses with the learned potential PET-MAD (113 atoms): 3,097 s on 16 vCPUs (Intel Xeon).", "a search for a step's saddles with the learned potential PET-MAD (113 atoms): 1,625 s on 16 vCPUs (Intel Xeon).", "rev-vdW-DF2 search for a saddle and its ends in our DFT code, with the learned potential PET-MAD choosing the steps, 2 runs (113 atoms): 1,097 to 6,114 s each on 16 vCPUs (AMD EPYC, Intel Xeon).", "rev-vdW-DF2 relaxation of a slab in our DFT code (96 atoms): 107 s on 16 vCPUs (Intel Xeon).", "rev-vdW-DF2 single point on a slab in our DFT code, with a search for lower electronic states, 3 runs (96 to 113 atoms): 45 to 575 s each on 16 vCPUs (AMD EPYC, Intel Xeon).", "r²SCAN+rVV10 single point on a slab in our DFT code, with a search for lower electronic states, 2 runs (96 to 113 atoms): 422 to 528 s each on 16 vCPUs (Intel Xeon).", "optB88-vdW single point on a slab in our DFT code, with a search for lower electronic states, 2 runs (96 to 113 atoms): 58 to 123 s each on 16 vCPUs (AMD EPYC, Intel Xeon).", "RPBE single point on a slab in our DFT code, with a search for lower electronic states, 2 runs (96 to 113 atoms): 39 to 44 s each on 16 vCPUs (AMD EPYC).", "searches for saddles and their ends with a learned potential, and not DFT (113 atoms): 37 s on one shared H100.", "rev-vdW-DF2 force constants of an adsorbate by finite differences in our DFT code, 3 runs (113 atoms): 997 to 1,691 s each on 16 vCPUs (AMD EPYC)."]}